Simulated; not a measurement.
{"case": "W in place of Ti at the interface of TiC(111) on 4H-SiC(0001)", "method": "The results below are calculated by density functional theory, and not measured. Each follows the name of its functional. The learned potential PET-MAD relaxed 26 starting structures. From its lowest, r²SCAN in our DFT code (PAW, 500 eV, Gaussian smearing of 0.1 eV) relaxed 3 to 0.02 eV/Å on a shifted 4×4 k-mesh, and gave the listed sites' values on 8×8. The slab has a dipole correction. Its two ends are held, at the distance that PET-MAD's relaxation or else the clean cell gave, unless r²SCAN's stress across it was over 0.3 GPa and so reset that. HSE06, also in our DFT code, ran on the whole cell at r²SCAN's structures. Its value is its difference from r²SCAN on 5×5, added to r²SCAN's. Taking that on 4×4 instead moves the energies and shifts that are given by up to 0.01 eV. For 2 of HSE06's sites our DFT code warned that a state with a gap or unpaired electrons might lie lower, which wasn't pursued. Band edges are the bulk crystal's in the same functional, placed in the cell by the potential at its atoms. For the lower density, only each region's lowest site, and any undistorted rival of a distorted one, were relaxed again by r²SCAN in a wider cell, with spin where they had it and values on 3×3. The meshes leave a change of under about 0.03 eV between the densities unresolved. A site has spin only where a moment is given. Nothing has spin–orbit coupling.", "check_against_measurements": "Too few measurements were found to check this method on compounds: r²SCAN missed 5 measured shifts of the barrier, all but one by hydrogen at an unknown density, by 0.06 eV (root mean square), against 0.14 eV for guessing no change. At contacts on Si and Ge the same method failed its checks of both segregation energies and shifts. No measurement tested a segregation or partition energy at a contact on a compound, which site is lowest, the barriers themselves, or any value in HSE06 or at the lower density.", "numerical_checks": "In 24 cases at contacts, r²SCAN single points in VASP came within 0.08 eV of our DFT code's for one segregation energy each and any shift, and a finer k-mesh moved those by up to 0.04 eV. A longer search found no lower site for that energy but for a form of Se in Si that only a dense sheet can take. A slab thinner by a fifth moved four dopants' energies at one contact by up to 0.07 eV from the semiconductor's interior and 0.13 eV from the metal's.", "limits": "This is one ordered interface at 0 K, with one dopant atom in each cell. It has no steps, dislocations, vacancies, clusters or second phases, which can dominate a real sample, and nothing tests whether so much of the dopant would dissolve.", "interface": "Calculated figures here are r²SCAN's, unless another method is named. TiC (rock salt, space group Fm-3m, with a = 4.33 Å before straining) is laid with its (111) face on 4H-SiC(0001), and its [−1 0 1] direction along the semiconductor's [1 1 −2 0]. The semiconductor has r²SCAN's own lattice, and the contact is strained to fit it, by +0.6% both along that direction and across it. That leaves it under a mean tension of 2.2 GPa, which a relaxed film lacks. That stress lowers a dopant's energy inside the contact by about 0.07 eV for each 5 Å³ that it adds, and does the opposite for one that shrinks the crystal. This orientation was picked because it fits a small cell, and needn't be the one in which a real film grows. The 4H-SiC ends in a plane of 4 Si. The next plane has 4 Ti, and the one over it 4 C. The bonds from the semiconductor to the contact, up to 1.2 times the sum of the covalent radii, are 12 Si–Ti of 2.71 Å and 4 C–Ti of 2.68 Å. The slab has 23 Å of the semiconductor under 16 Å of the contact. The contact's far face is held on the strained crystal's sites, and is bare. Hydrogen closes every bond of the semiconductor's far face. A thick or doped crystal would screen the semiconductor's polarisation, but this slab doesn't, so an electron's energy falls by 0.025 eV for each Å of depth. The learned potential PET-MAD searched over where the contact begins and how the two lie, and r²SCAN relaxed 3 of its lowest structures. The lowest of those was taken, with chemical potentials in the middle of their range. Short anneals with that potential then found no lower arrangement of the same atoms. The search may have missed a lower structure, and kept only abrupt ones, so any mixing or further reaction of the two crystals is left out. The structure wasn't compared with a measured one.", "definitions": "The segregation energy is that of the cell with W on the lowest site found at the interface, less that with it on the lowest found in one side's interior, both in place of Ti. It is negative where the dopant prefers the interface, which reaches from about 2.6 Å under the boundary to 4.1 Å over it. The boundary is the height at which 4H-SiC, below, meets TiC. The energies in sites count from that lowest site at the interface. Every cell is neutral and has one dopant, so in an interior too the dopants form a sheet. Its carriers can pass to the other side, 1 to 2 nm away, so that reference isn't a bulk crystal's at a set Fermi level. The shift is the doped cell's barrier for electrons less the clean cell's, from the electrostatic potential at the deep atoms of each side, so that it includes any band bending in the first 1 to 2 nm. The barrier for holes changes by as much the other way. A barrier lies between the Fermi level and a band edge of bulk 4H-SiC, and is negative where the Fermi level is in that band. W was also tried in place of Si, with DFT only where the potential put that near the lowest. Sites that replace different atoms are compared at the chemical potentials that the crystals SiC and TiC set. It wasn't tried in place of C or as an interstitial, where it may lie lower.", "warnings": ["Some of these results are doubtful; see the notes after them."], "dopant_density_in_1e14_per_cm2": 3.05, "segregation_energy_eV": {"from the interior of TiC": {"r2SCAN": -0.17, "HSE06": -0.26}}, "electron_barrier_shift_eV": {"r2SCAN": -0.05, "HSE06": -0.07}, "lowest_site_at_the_interface": {"relaxed_in": "r2SCAN", "place": "the third atomic layer of TiC", "sort": "in place of Ti", "height_over_the_boundary_A": 3.4, "neighbours": "6 C at 2.17 Å and 12 Ti at 2.98 to 3.08 Å", "replaces_atom": 63}, "barriers_eV": {"r2SCAN": {"clean": {"for electrons": 1.07, "for holes": 1.53}, "doped": {"for electrons": 1.02, "for holes": 1.58}}, "HSE06": {"clean": {"for electrons": 1.27, "for holes": 1.87}, "doped": {"for electrons": 1.2, "for holes": 1.94}}}, "at_a_lower_density_in_r2SCAN": {"dopant_density_in_1e14_per_cm2": 0.76, "segregation_energy_eV": {"from the interior of TiC": -0.11}, "electron_barrier_shift_eV": 0.0, "neighbours_at_the_interface": "6 C at 2.16 to 2.17 Å and 12 Ti at 2.99 to 3.08 Å"}, "sites": [{"relaxed_in": "r2SCAN", "place": "the first atomic layer of TiC", "sort": "in place of Ti", "height_over_the_boundary_A": 1.0, "neighbours": "4 C at 2.10 to 2.68 Å, 3 Si at 2.69 Å and 9 Ti at 3.01 to 3.08 Å", "replaces_atom": 61, "counts_as_the_interface": true, "energy_eV": {"r2SCAN": 0.38}, "electron_barrier_shift_eV": {"r2SCAN": -0.2}}, {"relaxed_in": "r2SCAN", "place": "the third atomic layer of TiC", "sort": "in place of Ti", "height_over_the_boundary_A": 3.4, "neighbours": "6 C at 2.17 Å and 12 Ti at 2.98 to 3.08 Å", "replaces_atom": 63, "counts_as_the_interface": true, "energy_eV": {"r2SCAN": 0.0, "HSE06": 0.0}, "electron_barrier_shift_eV": {"r2SCAN": -0.05, "HSE06": -0.07}}, {"relaxed_in": "r2SCAN", "place": "the interior of TiC", "sort": "in place of Ti", "height_over_the_boundary_A": 8.4, "neighbours": "6 C at 2.13 to 2.18 Å and 12 Ti at 3.05 to 3.09 Å", "replaces_atom": 106, "counts_as_the_interface": false, "energy_eV": {"r2SCAN": 0.17, "HSE06": 0.26}}], "change_in_an_electrons_potential_energy": {"about": "In r²SCAN, with the dopant on that lowest site: the median over the other atoms in slices of 4 Å, against the deep atoms of 4H-SiC.", "height_over_the_boundary_A": [-24, -22, -18, -14, -10, -6, -2, 2, 6, 10, 14, 17], "eV": [0.01, 0.0, 0.0, 0.0, 0.0, 0.0, 0.0, -0.14, -0.12, 0.04, 0.06, 0.05]}, "structures": {"about": "Cartesian positions in Å, both relaxed in r²SCAN. The doped one has the lowest site at the interface, and began from PET-MAD's relaxed structure. Atoms count from 1.", "cell": [[6.1552, 0.0, 0.0], [-3.0776, 5.3306, 0.0], [0.0, 0.0, 55.4776]], "boundary_z": 31.88, "held_atoms": [1, 2, 9, 10, 17, 18, 25, 26, 33, 34, 35, 36, 118, 119, 125, 126, 132, 133, 139, 140], "clean": ["C -0.002 3.590 7.600", "Si 1.537 4.479 8.190", "C 1.535 4.480 10.076", "Si -0.004 0.038 10.712", "C -0.007 0.039 12.604", "Si 1.532 4.482 13.233", "C 1.530 4.483 15.118", "Si -0.009 3.595 15.754", "C 1.537 0.925 7.600", "Si 3.076 1.813 8.190", "C 3.074 1.815 10.076", "Si -1.543 2.703 10.712", "C -1.545 2.705 12.604", "Si 3.071 1.816 13.233", "C 3.069 1.817 15.118", "Si 1.530 0.929 15.754", "C 3.076 3.590 7.600", "Si -1.540 4.479 8.190", "C -1.543 4.480 10.076", "Si 3.073 0.038 10.712", "C 3.071 0.039 12.604", "Si -1.546 4.482 13.233", "C -1.548 4.483 15.118", "Si 3.068 3.595 15.754", "C 4.615 0.925 7.600", "Si -0.002 1.813 8.190", "C -0.004 1.815 10.076", "Si 1.535 2.703 10.712", "C 1.532 2.704 12.604", "Si -0.007 1.816 13.233", "C -0.009 1.817 15.118", "Si 4.607 0.929 15.754", "H -0.002 3.590 6.500", "H 1.537 0.925 6.500", "H 3.076 3.590 6.500", "H 4.615 0.925 6.500", "C -0.011 3.596 17.646", "Si 1.527 4.484 18.274", "C 1.525 4.486 20.159", "Si -0.014 0.044 20.794", "C -0.017 0.045 22.686", "Si 1.522 4.487 23.314", "C 1.520 4.489 25.199", "Si -0.019 3.600 25.834", "C -0.022 3.602 27.727", "Si 1.516 4.491 28.352", "C 1.513 4.492 30.229", "Si -0.026 0.050 30.871", "C 4.605 0.930 17.646", "Si -0.012 1.819 18.274", "C -0.014 1.820 20.159", "Si 1.524 2.709 20.794", "C 1.522 2.710 22.686", "Si -0.017 1.822 23.314", "C -0.019 1.823 25.199", "Si 4.597 0.935 25.834", "C 4.594 0.937 27.727", "Si -0.022 1.825 28.352", "C -0.026 1.827 30.229", "Si 1.513 2.716 30.870", "Ti 1.511 4.494 32.909", "C 3.049 3.606 34.034", "Ti 3.048 0.053 35.343", "C 1.510 4.494 36.546", "Ti 1.509 0.941 37.797", "Ti -0.028 1.828 32.909", "C 1.510 0.940 34.034", "Ti -1.568 2.718 35.343", "C -0.029 1.829 36.546", "Ti 3.048 3.606 37.797", "C 3.066 3.596 17.646", "Si -1.551 4.484 18.274", "C -1.553 4.486 20.159", "Si 3.063 0.044 20.794", "C 3.061 0.045 22.686", "Si -1.556 4.487 23.314", "C -1.558 4.489 25.199", "Si 3.058 3.600 25.834", "C 3.056 3.602 27.727", "Si -1.561 4.491 28.352", "C -1.564 4.492 30.229", "Si 3.052 0.051 30.871", "C 1.527 0.930 17.646", "Si 3.066 1.819 18.274", "C 3.064 1.820 20.159", "Si -1.553 2.709 20.794", "C -1.556 2.710 22.686", "Si 3.061 1.822 23.314", "C 3.058 1.823 25.199", "Si 1.519 0.935 25.834", "C 1.517 0.937 27.727", "Si 3.055 1.825 28.352", "C 3.052 1.827 30.229", "Si -1.565 2.716 30.870", "Ti -1.567 4.494 32.909", "C -0.029 3.606 34.034", "Ti -0.030 0.053 35.343", "C -1.568 4.494 36.546", "Ti 4.587 0.941 37.797", "Ti 3.050 1.828 32.909", "C 4.588 0.940 34.034", "Ti 1.509 2.718 35.343", "C 3.049 1.829 36.546", "Ti -0.030 3.606 37.797", "C 1.513 2.716 39.039", "Ti -1.564 4.492 40.267", "C 3.052 0.050 39.039", "Ti -0.025 1.827 40.267", "C -1.565 2.716 39.039", "Ti 1.514 4.492 40.267", "C -0.026 0.051 39.038", "Ti 3.053 1.827 40.267", "C -0.021 3.601 41.528", "Ti -0.016 0.044 42.747", "C -1.553 4.486 44.020", "Ti 4.611 0.927 45.234", "C -0.009 0.040 46.515", "Ti 3.076 1.813 47.732", "C 4.615 0.924 48.978", "C 1.518 0.936 41.528", "Ti -1.554 2.710 42.747", "C -0.014 1.820 44.020", "Ti 3.073 3.592 45.234", "C -1.547 2.706 46.515", "Ti 1.538 4.478 47.732", "C 3.077 3.590 48.978", "C 3.057 3.601 41.528", "Ti 3.062 0.044 42.747", "C 1.525 4.486 44.020", "Ti 1.534 0.927 45.234", "C 3.069 0.040 46.515", "Ti -0.001 1.813 47.732", "C 1.538 0.924 48.978", "C 4.596 0.936 41.528", "Ti 1.523 2.710 42.747", "C 3.064 1.820 44.020", "Ti -0.005 3.592 45.234", "C 1.530 2.706 46.515", "Ti -1.540 4.478 47.732", "C -0.001 3.590 48.978"], "doped": ["C -0.002 3.590 7.626", "Si 1.537 4.479 8.216", "C 1.535 4.479 10.100", "Si -0.004 0.037 10.735", "C -0.007 0.038 12.625", "Si 1.532 4.480 13.252", "C 1.530 4.481 15.136", "Si -0.010 3.593 15.770", "C 1.537 0.925 7.626", "Si 3.076 1.813 8.216", "C 3.074 1.814 10.100", "Si -1.543 2.703 10.734", "C -1.546 2.703 12.625", "Si 3.071 1.815 13.252", "C 3.069 1.816 15.136", "Si 1.529 0.928 15.770", "C 3.076 3.590 7.626", "Si -1.540 4.479 8.216", "C -1.543 4.479 10.100", "Si 3.073 0.037 10.735", "C 3.071 0.038 12.625", "Si -1.546 4.480 13.252", "C -1.548 4.481 15.136", "Si 3.068 3.593 15.770", "C 4.615 0.925 7.626", "Si -0.002 1.813 8.216", "C -0.004 1.814 10.100", "Si 1.534 2.703 10.734", "C 1.532 2.703 12.625", "Si -0.007 1.815 13.252", "C -0.009 1.816 15.136", "Si 4.607 0.928 15.770", "H -0.002 3.590 6.526", "H 1.537 0.925 6.526", "H 3.076 3.590 6.526", "H 4.615 0.925 6.526", "C -0.012 3.594 17.660", "Si 1.527 4.482 18.287", "C 1.525 4.483 20.171", "Si -0.015 0.041 20.805", "C -0.017 0.042 22.696", "Si 1.522 4.485 23.323", "C 1.520 4.486 25.207", "Si -0.019 3.597 25.841", "C -0.021 3.599 27.733", "Si 1.517 4.488 28.358", "C 1.515 4.489 30.233", "Si -0.024 0.046 30.874", "C 4.605 0.928 17.660", "Si -0.012 1.817 18.287", "C -0.014 1.818 20.171", "Si 1.524 2.707 20.805", "C 1.522 2.708 22.696", "Si -0.017 1.819 23.323", "C -0.019 1.821 25.207", "Si 4.597 0.932 25.842", "C 4.595 0.934 27.734", "Si -0.022 1.822 28.359", "C -0.024 1.823 30.237", "Si 1.515 2.712 30.874", "Ti 1.516 4.489 32.886", "C 3.052 3.602 34.026", "W 3.052 0.048 35.277", "C 1.509 4.493 36.531", "Ti 1.515 0.936 37.780", "Ti -0.027 1.826 32.914", "C 1.518 0.934 34.033", "Ti -1.563 2.712 35.310", "C -0.025 1.824 36.529", "Ti 3.053 3.602 37.756", "C 3.066 3.594 17.660", "Si -1.551 4.482 18.287", "C -1.553 4.483 20.171", "Si 3.063 0.041 20.805", "C 3.061 0.042 22.696", "Si -1.556 4.485 23.323", "C -1.558 4.486 25.207", "Si 3.058 3.598 25.842", "C 3.056 3.599 27.733", "Si -1.560 4.488 28.358", "C -1.563 4.489 30.232", "Si 3.054 0.047 30.870", "C 1.527 0.928 17.660", "Si 3.066 1.817 18.287", "C 3.063 1.818 20.171", "Si -1.553 2.707 20.805", "C -1.556 2.708 22.696", "Si 3.061 1.820 23.323", "C 3.059 1.821 25.207", "Si 1.519 0.932 25.841", "C 1.517 0.934 27.733", "Si 3.056 1.822 28.358", "C 3.053 1.823 30.233", "Si -1.563 2.713 30.873", "Ti -1.568 4.488 32.886", "C -0.025 3.605 34.034", "Ti -0.026 0.051 35.311", "C -1.559 4.493 36.534", "Ti 4.590 0.937 37.782", "Ti 3.052 1.829 32.886", "C 4.588 0.934 34.034", "Ti 1.511 2.713 35.311", "C 3.052 1.819 36.534", "Ti -0.026 3.602 37.782", "C 1.514 2.711 39.028", "Ti -1.563 4.487 40.260", "C 3.055 0.046 39.017", "Ti -0.021 1.822 40.253", "C -1.560 2.711 39.027", "Ti 1.521 4.486 40.259", "C -0.023 0.048 39.029", "Ti 3.056 1.826 40.260", "C -0.018 3.599 41.520", "Ti -0.014 0.044 42.747", "C -1.552 4.483 44.015", "Ti 4.610 0.926 45.235", "C -0.007 0.040 46.512", "Ti 3.076 1.813 47.732", "C 4.615 0.925 48.978", "C 1.522 0.932 41.518", "Ti -1.551 2.707 42.746", "C -0.012 1.818 44.010", "Ti 3.072 3.592 45.233", "C -1.546 2.704 46.510", "Ti 1.538 4.478 47.732", "C 3.077 3.590 48.978", "C 3.060 3.598 41.512", "Ti 3.064 0.042 42.742", "C 1.527 4.483 44.013", "Ti 1.533 0.926 45.235", "C 3.070 0.039 46.509", "Ti -0.001 1.813 47.732", "C 1.538 0.925 48.978", "C 4.597 0.932 41.520", "Ti 1.523 2.707 42.747", "C 3.065 1.819 44.015", "Ti -0.006 3.592 45.235", "C 1.531 2.705 46.512", "Ti -1.540 4.478 47.732", "C -0.001 3.590 48.978"]}, "notes_on_the_results": {"warnings": ["The clean cell has a built-in field, so its band edges are followed to the boundary, and in r²SCAN its barriers change by 0.02 eV for each Å by which that is placed differently."]}, "run_times": ["r²SCAN relaxation in our DFT code, 6 runs (140 atoms): 132 to 299 s each on 16 vCPUs (AMD EPYC).", "search of the dopant's sites with the learned potential PET-MAD (140 atoms): 161 s on 16 vCPUs (Intel Xeon).", "r²SCAN single point in our DFT code, 10 runs (140 atoms): 78 to 475 s each on 16 vCPUs (AMD EPYC).", "HSE06 single point in our DFT code, 6 runs (140 atoms): 259 to 421 s each on 32 vCPUs (AMD EPYC).", "r²SCAN relaxation in our DFT code, 3 runs (560 atoms): 192 to 624 s each on 32 vCPUs (AMD EPYC).", "r²SCAN single point in our DFT code, 3 runs (560 atoms): 202 to 874 s each on 32 vCPUs (AMD EPYC).", "r²SCAN band edges of a bulk crystal in our DFT code, 2 runs (8 atoms): 7 s each on 16 vCPUs (AMD EPYC).", "HSE06 band edges of a bulk crystal in our DFT code (8 atoms): 13 s on 16 vCPUs (AMD EPYC)."]}